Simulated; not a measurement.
{"reaction": "WF6(NCMe) → WF6 + MeCN", "what": "Loss of NCMe from (acetonitrile)hexafluorotungsten as a neutral molecule, in the gas", "ligands": {"NCMe": "acetonitrile"}, "about": "Each species is calculated as one uncharged molecule in vacuum, in its lowest form found, whatever its form in a real solid, liquid or vapour. Molecules are chosen to fill series, and some have never been made.", "series": ["Loss of L from WF6L as a neutral molecule, in the gas"], "method": {"program": "The DFT code, in Gaussian basis sets, with all electrons and scalar relativity (X2C).", "structures": "Shapes, conformers and spins were searched with the learned potential OrbMol-v2. The lowest few of each spin were then relaxed in PBE0-D3(BJ), which also gave the harmonic vibrations. That used x2c-TZVPPall on C and H, and the energies' basis on other atoms.", "energies": "Single points on those structures, each with a search for lower electronic states, in x2c-TZVPPall (quadruple zeta from K on) with added diffuse functions, and with no counterpoise correction. Open shells are unrestricted, and so is a singlet where that lowers it. Each species has the spin that is lowest in ωB97M-V, which is the main method. ωB97M(2) is a double hybrid.", "CCSD(T)": "On restricted Hartree–Fock orbitals, in x2c-TZVPPall, plus MP2's change on going to x2c-QZVPPall with added diffuse functions. Hf to Hg instead have cc-pwCVTZ-PP and cc-pwCVQZ-PP, with core potentials. The valence is correlated, with any shells just under it, and the rest is frozen. It isn't extrapolated to a complete basis.", "thermal_terms": "An ideal gas at 1 bar, of rigid rotors with PBE0-D3(BJ)'s unscaled harmonic vibrations. The entropy of modes under about 100 cm⁻¹ is damped by Grimme's formula. Only one conformer counts, so entropies and free energies of floppy molecules are rough. All the methods share these terms, and the spin–orbit shift.", "charges_and_bond_orders": "Intrinsic charges and spin populations come from the DFT code's own form of intrinsic atomic orbitals, and bond orders are Wiberg–Mayer indices in similar orbitals.", "spin_orbit_coupling": "Its shift is that of self-consistent two-component PBE0, in a triple-zeta basis with spin–orbit core potentials on heavy atoms. A light degenerate radical has its first-order lowering instead, and a free F, Cl or Br atom has its hydride's shift plus that lowering (an atom's from the DFT code's built-in PBE atom)."}, "check_against_measurements": "On 25 measured binding enthalpies of neutral ligands (mostly CO on transition metals, and amines and ethers on group 13), ωB97M-V is off by a mean of 13 kJ/mol (12%), and misses the marks that were set beforehand. Its changes between like molecules are 52% off, and 23 of the 27 clear ones have the right sign. The other methods' mean errors are PBE0-D3(BJ) 14% (a miss), r²SCAN-D4 17% (a miss), ωB97M(2) 27% (a miss), CCSD(T) 9.9% on 18. CCSD(T)'s leaves out 2 cases with a free Cu atom or opposed spins, withheld by a rule made after this check showed that such values can be far off.", "check_of_the_search": "Of 139 random reactions that were searched again, with 2.5 times the effort and other random starts, 0 of 263 species and 2 of 32 saddles came out over 4 kJ/mol lower. The largest fall in a barrier was 41 kJ/mol (13%). The reaction enthalpies moved by a mean of 0.1 kJ/mol (0.04%). That leaves out 1 whose repeat hadn't ended.", "products_less_reactants": {"enthalpy_at_298_K_kJ_per_mol": {"ωB97M-V": 4.4, "PBE0-D3(BJ)": 4.7, "r²SCAN-D4": 4.7, "ωB97M(2)": 4.8, "CCSD(T)": 5.4}, "agreement": "The 5 values agree on its sign. They span 1 kJ/mol, or 21% of ωB97M-V's.", "its_parts_kJ_per_mol": {"ωB97M-V electronic energy": 9.4, "spin–orbit shift": 0.0, "PBE0-D3(BJ) zero-point energy": -1.5, "heating to 298 K": -3.6}, "PBE0-D3(BJ)_entropy_at_298_K_J_per_mol_K": 96, "ωB97M-V_Gibbs_energy_at_1_bar_kJ_per_mol": {"298 K": -24, "500 K": -49, "700 K": -74}, "D3(BJ)_dispersion's_part_of_PBE0's_value_kJ_per_mol": 7.7}, "the_broken_bond_in_PBE0-D3(BJ)": {"ligand": "NCMe", "binds": "not bonded to the centre", "distances_Å": {"W–N": 4.154}, "bond_order": 0.0, "ligand's_intrinsic_charge_e": 0.0, "ligand's_Bader_charge_e": 0.01, "electronic_energy_to_part_the_unrelaxed_fragments_kJ_per_mol": 10, "their_relaxation_afterwards_kJ_per_mol": {"the rest": 0, "the ligand": 0}}, "ceilings_on_the_rate": {"method": "A rough ceiling, as no path was searched: the equilibrium constant, times the rate at which the two products would rejoin if every collision of hard spheres 5 Å across did so, and at most kT/h. A barrier to rejoining, a change of spin or the need to line up makes the real rate lower, perhaps by powers of ten. It's the forward rate alone, in the high-pressure limit, so a small molecule at a reactor's pressure can be far slower, and a surface far faster. The rates aren't checked against measurements, and an error of 10 kJ/mol changes one 8-fold at 300 °C. The methods share their entropies, whose error can be tenfold too, and isn't in the spread.", "200 °C": "In every method it's at the cap that kT/h sets, 10^13.0 per s, so the energies don't limit it.", "300 °C": "In every method it's at the cap that kT/h sets, 10^13.1 per s, so the energies don't limit it.", "400 °C": "In every method it's at the cap that kT/h sets, 10^13.1 per s, so the energies don't limit it."}, "species": [{"species": "WF6(NCMe)", "name": "(acetonitrile)hexafluorotungsten", "formula": "C2H3F6NW", "spin": "singlet", "starts_relaxed": {"by the learned potential": 48, "by DFT, until clearly higher": 6}, "in_PBE0-D3(BJ)": {"bonds_to_the_centre": [{"ligand": "F", "count": 5, "distances_Å": {"W–F": 1.834}, "bond_order": 0.81, "relaxed_force_constant_N_per_m": 488, "ligand's_intrinsic_charge_e": -0.42}, {"ligand": "F", "count": 1, "distances_Å": {"W–F": 1.822}, "bond_order": 0.85, "relaxed_force_constant_N_per_m": 535, "ligand's_intrinsic_charge_e": -0.39}, {"ligand": "NCMe", "count": 1, "binds": "not bonded to the centre", "distances_Å": {"W–N": 4.154}, "bond_order": 0.0, "ligand's_intrinsic_charge_e": 0.0}], "angles_degrees": {"F–W–F": [89, 90, 91, 179]}, "centre's_charge_e": {"intrinsic": 2.49, "Bader": 3.57}, "dipole_moment_D": 3.56, "highest_filled_level_eV": -9.53, "orbital_gap_eV": 5.08, "zero_point_energy_kJ_per_mol": 158.7, "entropy_at_298_K_J_per_mol_K": 500, "strongest_harmonic_infrared_bands_[cm⁻¹,km/mol]": [[246, 102], [682, 32], [712, 560], [723, 226], [1465, 30]], "atoms_Å": "W 0.000 0.000 0.000; F -1.768 -0.362 -0.328; F -0.146 -0.850 1.619; F -0.492 1.576 0.804; F 1.753 0.386 0.361; F 0.116 0.878 -1.602; F 0.503 -1.553 -0.808; C -3.180 -2.433 2.018; C -2.331 -3.195 1.126; N -1.651 -3.789 0.415; H -3.864 -3.097 2.546; H -3.759 -1.706 1.449; H -2.568 -1.902 2.748"}}, {"species": "WF6", "name": "tungsten hexafluoride", "formula": "F6W", "spin": "singlet", "starts_relaxed": {"by the learned potential": 16, "by DFT, until clearly higher": 3}, "in_PBE0-D3(BJ)": {"bonds_to_the_centre": [{"ligand": "F", "count": 6, "distances_Å": {"W–F": 1.831}, "bond_order": 0.82, "relaxed_force_constant_N_per_m": 517, "ligand's_intrinsic_charge_e": -0.41}], "angles_degrees": {"F–W–F": [90, 180]}, "centre's_charge_e": {"intrinsic": 2.49, "Bader": 3.57}, "dipole_moment_D": 0.0, "highest_filled_level_eV": -12.77, "orbital_gap_eV": 8.29, "zero_point_energy_kJ_per_mol": 38.1, "entropy_at_298_K_J_per_mol_K": 353, "strongest_harmonic_infrared_bands_[cm⁻¹,km/mol]": [[246, 103], [716, 837]], "atoms_Å": "W 0.000 0.000 0.000; F -1.248 -1.282 -0.390; F 1.213 -0.853 -1.074; F 1.245 1.285 0.390; F -1.214 0.851 1.075; F 0.573 -0.989 1.431; F -0.570 0.990 -1.431"}}, {"species": "MeCN", "name": "acetonitrile", "formula": "C2H3N", "smiles": "CC#N", "spin": "singlet"}], "notes_on_the_results": {"remarks": ["In the lowest form found, NCMe is only loosely held, over 1.3 times the sum of the covalent radii from the centre."]}, "run_times": ["search over shapes, conformers and spins, with the learned potential OrbMol-v2, 3 runs (6 to 13 atoms): 12 to 73 s each on 4 vCPUs (AMD EPYC, Intel Xeon).", "PBE0-D3(BJ) relaxations and vibrations, in the DFT code (13 atoms): 1,232 s on 8 vCPUs (AMD EPYC).", "single points in four functionals, with PBE0's charges and bond orders, in the DFT code (13 atoms): 159 s on 8 vCPUs (AMD EPYC).", "PBE0-D3(BJ) relaxations and vibrations, in the DFT code, 2 runs (6 to 7 atoms): 22 to 402 s each on 4 vCPUs (AMD EPYC).", "single points in four functionals, with PBE0's charges and bond orders, in the DFT code, 2 runs (6 to 7 atoms): 14 to 54 s each on 4 vCPUs (AMD EPYC).", "PBE0 single points without and with spin–orbit coupling, in the DFT code (13 atoms): 16 s on 8 vCPUs (AMD EPYC).", "CCSD(T) in a triple-zeta basis, and MP2 in a quadruple-zeta one, in the DFT code, 2 runs (7 to 13 atoms): 54 to 816 s each on 16 vCPUs (AMD EPYC).", "PBE0 single points without and with spin–orbit coupling, in the DFT code, 2 runs (6 to 7 atoms): 4 to 6 s each on 4 vCPUs (AMD EPYC).", "CCSD(T) in a triple-zeta basis, and MP2 in a quadruple-zeta one, in the DFT code (6 atoms): 6 s on 4 vCPUs (AMD EPYC).", "PBE0-D3(BJ) single points of the two unrelaxed fragments, in the DFT code (7 atoms): 19 s on 4 vCPUs (AMD EPYC)."]}